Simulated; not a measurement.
{"formula": "La4Mg3In", "space_group": "R-3m", "property": "optical response and colour of a metal", "method": {"name": "r²SCAN", "program": "dft", "known_error": "In our tests on 21 metals, its reflectance near 633 nm missed the measured one by 4 percentage points in the median, but by 19 to 28 in copper, TiN and AuAl₂, and in an earlier test by 38 in VN."}, "notes": ["The spectrum is that of independent particles, without local fields or spin–orbit coupling. The free electrons' damping isn't calculated, but taken as 0.1 eV. The transitions between bands are smeared by 0.1 eV, and their lifetimes, which would smooth peaks and dips, are left out.", "A reflectance is a flat surface's at normal incidence, and the colour is that of its mirror reflection in daylight. They and ε are means over polarisations. The film is free-standing and has that mean ε, and the sunlight is AM1.5G. The sphere is far smaller than the wavelength, and a value for a range is a mean over photon energy.", "r²SCAN misplaces the f levels of La, so the transitions from or to them are unreliable.", "The lowest plasmon is taken as the first energy at which ε₁ rises through zero with an ε₂ under 2, or under 5 if that zero is sharp. The strongest peak of energy loss can lie far higher. Over 8 eV ε₁ often grazes zero, so the plasmon can be many eV wide, and another zero could have counted. Its energy hasn't been tested against measurement."], "values": {"unscreened_plasma_energy_of_free_electrons_eV": 2.45, "least_unscreened_plasma_energy_over_polarisations_eV": 2.19, "polarisation_of_plasmon_and_onset": "across c", "lowest_plasmon_eV": 10.53, "interband_onset_eV": null, "reflectance_percent": {"450 nm": 59, "550 nm": 58, "633 nm": 58, "650 nm": 59}, "permittivity_at_633_nm": {"ε1": -4.2, "ε2": 20}, "interband_ε2": {"0.5 eV": 39, "0.75 eV": 25, "1 eV": 39, "1.25 eV": 33, "1.5 eV": 28, "2 eV": 20, "3 eV": 10, "5 eV": 4.2}, "plasmonic_quality_−ε1/ε2_at_633_nm": 0.21, "colour_CIELAB": {"L*": 81, "a*": 0, "b*": -1, "C*": 1}, "sunlight_absorbed_by_an_opaque_piece_percent": 41, "daylight_through_a_10_nm_film_percent": 23, "width_of_hyperbolic_range_eV": 0.0, "absorption_of_a_small_sphere_in_water_um2_per_um3": {"400 to 700 nm": 18, "700 to 1350 nm": 4.6}, "mean_interband_ε2_from_800_to_2500_nm": 32}, "structure": {"cell": {"a": 5.609, "c": 27.525}, "sites": [["La", "6c", 0, 0, 0.1252], ["La", "6c", 0, 0, 0.3753], ["Mg", "3a", 0, 0, 0], ["Mg", "6c", 0, 0, 0.2523], ["In", "3b", 0, 0, 0.5]], "relaxed_in": "r²SCAN", "starting_structure": "a calculated one from the Alexandria database"}, "ground_state": {"method": "r²SCAN", "program": "dft", "energy_above_hull_meV_per_atom": 12, "magnetic_order": "none"}, "notes_on_the_results": {"notes": ["The free electrons' plasma energy is 2.45 eV (2.6 across c and 2.2 along c). The plasmon is given for light polarised across c, where the crystal conducts best. That polarisation's ε₁ first rises through zero at 0.64 eV, but with an ε₂ of 30 that is too damped to count as a plasmon. The lowest zero that is sharp, or has little loss, is the plasmon at 10.53 eV.", "Up to 8 eV, the mean ε₂ of the transitions between bands has local peaks of 40 at 1.0 eV and 5.7 at 5.4 eV. For light polarised across c, the ε₂ of the transitions between bands is already over 1 at 0.3 eV, the lowest energy that is looked at, so no onset is given. A clear window, in which it stays under 1 just above the plasmon, is looked for only where the plasmon lies under 5 eV.", "Between 0.5 and 5 eV, a small sphere of it in water absorbs with its most prominent peak at 4.36 eV, where its cross-section for each volume is 117 μm² per μm³ and ε is −2.8 + 3.6i. The sphere's plasmon needs ε₁ near −3.5 and a small ε₂.", "From 1.33 eV to 1.42 eV, ε₁ is negative for one polarisation and positive for another. But to count as hyperbolic it has to be larger in size than ε₂ in both, and no such range is 0.05 eV wide. Within that stretch it comes nearest at 1.40 eV, where ε is −0.43 + 29i across c and 0.51 + 33i along c."]}, "run_times": {"this_property": ["r²SCAN single point with independent-particle optics (8 atoms, 256 k-points, 162 bands, k·p interpolation between the k-points): 94 s on 4 vCPUs (AMD EPYC)."]}}